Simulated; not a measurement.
{"formula": "Sc3MgAg2", "space_group": "P4/mmm", "property": "electric field gradients and quadrupole couplings", "method": {"name": "r²SCAN", "program": "dft", "known_error": "In our tests on 74 crystals, 83 quadrupole couplings of various elements lay typically 10% from the measured ones, and within 25% four times in five, though small ones can be far off."}, "notes": ["The gradients are for atoms at rest. Vzz is the tensor's principal value of largest size. A coupling is the size of eQVzz/h, for the isotope's tabulated quadrupole moment Q (Stone, IAEA, INDC(NDS)-0833, 2021). A site's number counts its element's sites in the structure's order."], "caution": "Some of these results are doubtful; see the notes after them.", "values": {"sites": {"Sc1": {"Vzz_1e21_V_per_m2": -0.41, "asymmetry": 0.0, "Vzz_axis": "along c", "isotope": "45Sc", "quadrupole_coupling_size_MHz": 2.2, "highest_NQR_line_MHz": 0.471}, "Sc2": {"Vzz_1e21_V_per_m2": 0.35, "asymmetry": 0.0, "Vzz_axis": "along c", "isotope": "45Sc", "quadrupole_coupling_size_MHz": 1.87, "highest_NQR_line_MHz": 0.402}, "Mg": {"Vzz_1e21_V_per_m2": 0.11, "asymmetry": 0.0, "isotope": "25Mg", "quadrupole_coupling_size_MHz": 0.521, "highest_NQR_line_MHz": 0.156}, "Ag": {"Vzz_1e21_V_per_m2": -1.22, "asymmetry": 0.0}}}, "structure": {"cell": {"a": 3.445, "c": 10.655}, "sites": [["Sc", "1a", 0, 0, 0], ["Sc", "2g", 0, 0, 0.3156], ["Mg", "1d", 0.5, 0.5, 0.5], ["Ag", "2h", 0.5, 0.5, 0.1643]], "relaxed_in": "r²SCAN", "starting_structure": "a calculated one from the Alexandria database"}, "ground_state": {"method": "r²SCAN", "program": "dft", "energy_above_hull_meV_per_atom": 10, "magnetic_order": "none"}, "notes_on_the_results": {"notes": ["At Mg and Ag, a coarser mesh of k-points may change the gradient by up to a quarter, or by 0.04 × 10²¹ V/m² where it is small."]}, "run_times": {"this_property": ["r²SCAN single point with electric field gradients (6 atoms, 3,240 k-points): 10 s on 16 vCPUs (AMD EPYC).", "r²SCAN single point with electric field gradients (6 atoms, 1,452 k-points): 18 s on 4 vCPUs (AMD EPYC).", "Together these used 3.9 vCPU-minutes."]}}